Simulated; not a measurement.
{"formula": "K2IBr", "space_group": "R-3m", "property": "lattice thermal conductivity", "of": {"temperature_K": 300}, "method": {"name": "the phonons' Boltzmann equation with three-phonon, four-phonon and isotope scattering, and wave-like tunnelling between branches, on forces from r²SCAN+rVV10", "program": "The DFT code, phono3py 4.13 and FourPhonon 1.3, with our own scripts for the force constants", "known_error": "In our tests near 300 K, some in PBEsol, crystals that were too anharmonic for this method or had imaginary modes came out at 0.3 to 4 times the measured value."}, "notes": ["I and Br are ordered here on sites with like surroundings, over which a real sample may mix them at random. The conductivity is the ordered model's. Scattering by disorder is left out, so the disordered alloy's may be several times lower, above all where it mixes unlike masses.", "Wavevectors q are in the reciprocal axes of the conventional cell.", "The values leave out spin–orbit coupling.", "The remaining notes are on the crystal's structure and ground state.", "The gap of a halide in r²SCAN+rVV10 is typically 25 to 35% too narrow, by our tests.", "With spin–orbit coupling a gap in r²SCAN+rVV10 is usually too narrow, so it needn't be nearer the real one than the gap without."], "caution": "Some of these results are doubtful; see the notes after them.", "values": {"conductivity_W_per_m_K": null}, "structure": {"cell": {"a": 4.785, "c": 23.492}, "sites": [["K", "6c", 0, 0, 0.2439], ["I", "3a", 0, 0, 0], ["Br", "3b", 0, 0, 0.5]], "relaxed_in": "r²SCAN+rVV10", "starting_structure": "a calculated one from the Alexandria database"}, "ground_state": {"method": "r²SCAN+rVV10", "program": "dft", "energy_above_hull_meV_per_atom": 6, "magnetic_order": "none"}, "notes_on_the_results": {"notes": ["The conductivity isn't settled, since in displacements as large as thermal motion's at 300 K the cubic forces are 32.2% of the harmonic ones, and we trust force constants of the lattice at rest only up to 30%. Its phonons' widths are on average 4.3% of their frequencies. The fitted force constants give no imaginary phonon.", "The solution itself came to 1.81 W/(m K), as a mean over directions. That and the figures below may be far off, and count as no values. In our tests, crystals that were too anharmonic mostly came out at 0.4 to 0.9 times their measured conductivities, but CuI at 4 times. The force constants were fitted to the forces in 108 randomly displaced supercells, with Born charges found by perturbation theory with r²SCAN.", "By direction, the solution came to 1.78 W/(m K) in the plane of a and b, and 1.88 along c.", "The heat capacity is 1.05 MJ/(m³ K). In displacements as large as classical thermal motion's, the cubic forces are 32% of the harmonic ones. The strongest bonds set that figure, which says little of a loosely held atom. Over all the modes, most of which carry little heat, the phonons' widths are on average 4.3% of their frequencies, and would be 2.2% without four-phonon scattering. Four-phonon collisions make 22% of the scattering of those that carry the heat.", "Half of the heat is carried by phonons below 35 cm⁻¹, and nine tenths below 62, in a spectrum that reaches 156 and whose widest gap runs from 84 to 101. Half is carried by free paths of over 15 nm, in modes that hold 4.8% of the heat capacity. Half is carried by phonons that are faster than 1.5 km/s, and half by those that live longer than 9.6 ps. These medians follow whichever modes still carry the heat, so more scattering can raise them.", "By frequency, in steps of 10 cm⁻¹ from zero, the shares of the heat are 6, 14, 20, 25, 18, 6, 5 and 3%, with 3% above 80. By branch, counted from the lowest at each wavevector, the first 6 carry 37, 31, 18, 5, 4 and 2%, and the other 6 together 3%.", "These are the 8 modes with the largest shares of the heat on this mesh of 3,249 wavevectors, each with its number of equivalent wavevectors, its frequency, speed and lifetime, and their joint share: branch 1 at q = (1/19, 1/19, 0), ×6, 9 cm⁻¹, 1.2 km/s, 220 ps, 1.3%; branch 1 at q = (0, 1/19, 1/3), ×6, 8 cm⁻¹, 1.6 km/s, 100 ps, 1.1%; branch 2 at q = (1/19, 0, 1/3), ×6, 8 cm⁻¹, 1.7 km/s, 88 ps, 1.1%; branch 1 at q = (1/19, 1/19, 2/3), ×12, 14 cm⁻¹, 1.2 km/s, 110 ps, 1.1%; branch 3 at q = (0, 0, 1/3), ×2, 13 cm⁻¹, 2.6 km/s, 74 ps, 1.1%; branch 2 at q = (1/19, 0, 0), ×6, 8 cm⁻¹, 2.4 km/s, 35 ps, 0.9%; branch 2 at q = (1/19, 1/19, 1/3), ×12, 14 cm⁻¹, 2.3 km/s, 21 ps, 0.8%; branch 3 at q = (1/19, 0, 0), ×6, 13 cm⁻¹, 3.4 km/s, 15 ps, 0.8%. The modes nearest Γ also stand for the longer waves that the mesh misses, so their shares, and those of the lowest frequencies, depend on the mesh. The four-phonon rates are sampled at random, so the lifetime and share of a mode that is scattered mostly that way can be far off.", "It would be 32% higher without four-phonon scattering, the same with one isotope of each element, and 1% lower by relaxation times, which treat every collision as resisting the flow. Tunnelling between modes gives 5% of it, or 0.09 W/(m K), which is left out of the shares of the heat above. Our own correction for the longest sound waves, which phono3py's mesh samples poorly, gives 4% of the conductivity. In grains of 100 nm, whose walls scatter every phonon, it is 1.47 W/(m K), or 81% as much. That includes 0.09 W/(m K) of tunnelling, which was calculated again with the walls' scattering added to the modes' widths. Of the heat in those grains, tunnelling aside, half is carried below 37 cm⁻¹ and nine tenths below 65, and the lowest three branches carry 83%. Tunnelling isn't calculated again for the mean values without four-phonon scattering and with one isotope of each element, but is held at 0.09 W/(m K).", "By the fitted force constants, the lowest optical mode at Γ is 66 cm⁻¹, moving the atoms mostly perpendicular to c, with 52% of its kinetic energy on Br and 46% on I; and the lowest mode of the waves that double the cell, at q = (0, 1/2, 1), is 34 cm⁻¹, with 54% of its kinetic energy on I, 24% on K and 22% on Br. Under 40 cm⁻¹ the fit can be off by tens of cm⁻¹, and can hide a weak instability. A mode can be low because its atoms are heavy, so these shares needn't show which atom is held most loosely.", "At 300 K its phonons are strongly damped. Heat then also shifts their frequencies, which is left out, and can change the value by a third or more.", "A separate calculation of its harmonic spectrum, by frozen waves, found no imaginary mode at its own wavevectors."]}, "run_times": {"this_property": ["Drawing of randomly displaced supercells: 1 s on 4 vCPUs (AMD EPYC).", "r²SCAN+rVV10 single point, 104 runs: from 11 s (16 atoms, 2×2×2 k-mesh) to 34 s (32 atoms, 4 k-points) on 4 vCPUs (Intel Xeon), summing to 37 min.", "r²SCAN+rVV10 single point, 8 runs: from 7 s to 26 s (both of those: 28 atoms, 8 k-points) on 16 vCPUs (Intel Xeon), summing to 1.9 min.", "r²SCAN DFPT permittivity and Born charges with their ground state (4 atoms, 64 k-points, further k-points of its own for the field's response): 16 s on 4 vCPUs (Intel Xeon).", "phono3py and FourPhonon, phonon Boltzmann transport with three-phonon scattering and randomly sampled four-phonon processes, after a fit of force constants to given forces (4 atoms, 3,249 three-phonon q-points): 2.8 min on 16 vCPUs (AMD EPYC).", "Together these used 3.7 vCPU-hours."]}}